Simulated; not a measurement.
{"formula": "GdAg2", "space_group": "I4/mmm", "property": "relaxed structure and ground state", "method": {"name": "RPBE", "program": "dft", "in_general": "The crystal is relaxed with density functional theory in a plane-wave PAW code, using RPBE, a GGA functional, with spin. DFT starts from a learned potential's guess (PET-MAD or PET-OMat) where that lies near the starting structure, and from the starting structure too where the guess goes far. A few collinear magnetic orders are tried wherever a moment survives, and the relaxation keeps the starting symmetry unless such an order lowers it. All this is at 0 K, for perfectly ordered crystals, without zero-point energy, spin–orbit coupling, a Hubbard U or long-range dispersion forces."}, "structure": {"cell": {"a": 3.837, "c": 9.513}, "sites": [["Gd", "2a", 0, 0, 0], ["Ag", "4e", 0, 0, 0.3294]], "relaxed_in": "RPBE", "starting_structure": "a measured one from the Crystallography Open Database", "before_relaxation": {"space_group": "I4/mmm", "cell": {"a": 3.743, "c": 9.352}, "sites": [["Gd", "2a", 0, 0, 0], ["Ag", "4e", 0, 0, 0.327]]}}, "values": {"volume_Å3_per_atom": 23.35, "density_g_per_cm3": 8.84, "formation_energy_eV_per_atom": -0.286, "band_gap_eV": 0.0, "magnetic_order": "antiferromagnetic", "net_spin_moment_μB_per_formula_unit": 0.0, "largest_atomic_spin_moment_μB": 7.0}, "measured": ["Measured at an unlisted temperature: a = 3.743 Å and c = 9.352 Å (Gignoux et al., Journal of Magnetism and Magnetic Materials, 1991; COD 1509804). The relaxed volume is 6.9% larger. In the measured cell, the relaxed fractional coordinates put every atom within 0.03 Å of its measured place."], "notes_on_the_results": {"notes": ["Relaxed GdAg₂: space group I4/mmm, 3 atoms in the primitive cell, 23.35 Å³ per atom, 8.84 g/cm³", "Neighbours: Gd has 10 Ag (2 at 3.13 and 8 at 3.16 Å). Ag has 5 Ag (4 at 3.11 and 1 at 3.25 Å) and 5 Gd (1 at 3.13 and 4 at 3.16 Å). The shortest Gd–Gd distance is 3.84 Å.", "Formation energy: −0.286 eV per atom, from ferromagnetic hcp Gd (space group P6_3/mmc) and fcc Ag (space group Fm-3m).", "Magnetism: antiferromagnetic, with no net moment. Spins are opposed in all of the Gd–Gd pairs at 3.84 Å and in none at 5.43 Å. The spins form alternating (110) layers, 2.7 Å apart. The moments within atomic spheres, whose radii are about 0.4 of each atom's shortest bond and so grow with it, are Gd ±7.00 μB.", "This is the lowest state found from four collinear starts. On the structure relaxed from parallel spins, rougher runs with fewer k-points give the states these energies in meV per Gd, by the share of Gd–Gd pairs that are opposed: this order (all at 3.83 Å and half at 5.49 Å), −9.9; half at 3.83 Å and half at 5.49 Å, −4.7; none at 3.83 Å and all at 5.49 Å, −0.7; parallel, 0. With each relaxed and with the full k-points, this state lies 10.4 meV per Gd below parallel spins.", "Band gap (RPBE): none, so it is a metal. The density of states at the Fermi level, averaged over about 0.1 eV, is 0.55 per eV per atom."]}, "run_times": {"this_calculation": ["RPBE single point, 6 runs (spin-polarised): from 4 s (3 atoms, 147 k-points) to 9 s (6 atoms, 288 k-points, light settings) on 4 vCPUs (AMD EPYC), summing to 38 s.", "RPBE single point (6 atoms, 1,600 k-points, spin-polarised): 12 s on 16 vCPUs (AMD EPYC).", "RPBE relaxation (3 atoms, 576 k-points, spin-polarised, 6 steps): 7 s on 4 vCPUs (AMD EPYC).", "RPBE relaxation, 3 runs (spin-polarised): from 6 s (3 atoms, 3,087 k-points, 4 steps) to 13 s (6 atoms, 1,600 k-points, 4 steps) on 16 vCPUs (AMD EPYC), summing to 31 s.", "RPBE single point with band energies (6 atoms, 1,600 k-points, bands at 266 k-points, spin-polarised): 15 s on 16 vCPUs (AMD EPYC).", "Together these used 18 vCPU-minutes."]}}